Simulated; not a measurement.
{"formula": "Y7Pt3", "space_group": "P6_3mc", "property": "plasma frequency and Fermi velocity", "method": {"name": "r²SCAN", "program": "The DFT code and BoltzTraP2 26.3.1", "known_error": "In our tests on 28 metals, its plasma frequencies missed the measured ones by 13% in the median and were mostly too high, most of all in the magnets Fe and FeSn, at 1.7 and 2.6 times the measured."}, "notes": ["BoltzTraP2 interpolated the bands from 231 irreducible k-points. The sums over the Fermi surface are at 300 K, without spin–orbit coupling. The plasma frequency is Drude's, unscreened. All electrons are taken to have one mean free path λ, which isn't calculated. Correlations that make electrons heavier are left out.", "These are the figures of the magnetic order that is given, and can change much with that order.", "The remaining notes are on the crystal's structure and ground state.", "r²SCAN can give a metal moments that are too large, or that the real one lacks, and can choose the wrong order."], "values": {"plasma_frequency_eV": 1.26, "rms_fermi_velocity_1e5_m_per_s": 1.21, "resistivity_times_mean_free_path_1e-16_ohm_m2": 40.5, "lowest_plasma_frequency_eV": 1.25, "highest_plasma_frequency_eV": 1.26, "resistivity_times_mean_free_path_along_best_axis_1e-16_ohm_m2": 40.1, "resistivity_times_mean_free_path_along_worst_axis_1e-16_ohm_m2": 40.8, "spin_polarisation_of_current_percent": 14}, "structure": {"cell": {"a": 9.905, "c": 6.345}, "sites": [["Y", "2b", "1/3", "2/3", 0], ["Y", "6c", 0.1268, 0.8732, 0.1865], ["Y", "6c", 0.4605, 0.5395, 0.5106], ["Pt", "6c", 0.1895, 0.8105, 0.7676]], "relaxed_in": "r²SCAN", "starting_structure": "a calculated one from the Materials Project"}, "ground_state": {"method": "r²SCAN", "program": "dft", "energy_above_hull_meV_per_atom": 15, "magnetic_order": "ferromagnetic"}, "notes_on_the_results": {"notes": ["The plasma frequency is 1.26 eV in the ab plane and 1.25 along c, with a root mean square of 1.26.", "The resistivity times λ is 40.8 × 10⁻¹⁶ Ω m² in the ab plane and 40.1 along c, with a harmonic mean of 40.5.", "The mean plasma frequency is 0.95 eV for the majority spin and 0.83 eV for the minority spin, which add in squares. In these sums the two spins have 0.67 and 0.45 states per eV and atom, with root-mean-square velocities of 1.18 and 1.26 × 10⁵ m/s. With one relaxation time, the current's spin polarisation is 14%, in favour of the majority spin."]}, "run_times": {"this_property": ["r²SCAN single point with band energies, 7 runs (20 atoms, 200 k-points, spin-polarised): from 68 s (bands at 25 k-points) to 4.1 min (bands at 320 k-points) on 16 vCPUs (AMD EPYC), summing to 19 min.", "BoltzTraP2, band interpolation and Boltzmann transport, 4 runs (20 atoms, 29 bands): from 6 s (25 irreducible k-points) to 7 s (231 irreducible k-points) on 4 vCPUs (AMD EPYC), summing to 26 s.", "Together these used 5.2 vCPU-hours."]}}